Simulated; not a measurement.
{"material": "amorphous SiO₂/largely crystalline HfO₂ with an oxide layer of 75% Rb and 25% Y", "family": "dipole layers between amorphous silica and largely crystalline hafnia", "design": {"dopant": "Rb", "codopant": "Y", "share": 25}, "added_cations_1e14_per_cm2": {"Rb": 5.44, "Y": 1.81}, "method": "Learned potentials made this structure. NEP89 quenched the two films, and PET-MAD relaxed them, and then, with every mass set to 25 u, melted the middle of the stack at 5000 K, held it at 3200 K for 4.5 ps, cooled it to 1400 K in 9 ps and then to 100 K, and relaxed it. r²SCAN at 500 eV (PAW, Γ point, dipole correction) then relaxed it for up to 12 steps, towards 0.12 eV/Å. Atoms tagged 0 stayed where the potentials put them, and those tagged 2 moved as one body. The undoped stacks' and crystalline oxides' values were calculated beforehand in the DFT code, with the same PAW files. A threshold shift is the vacuum step of a blank, which is the same stack with a layer of HfO₂, less this stack's.", "check_against_measurements": "This method missed its check: for six elements, differences between mean shifts were 0.32 V off, where 0.25 was allowed and predicting no change gives 0.44. That supports a large change's direction, and not its size. The other quantities are unchecked. No measured shift was compared for Rb. Measured with Y alone, in other stacks: −0.14 V for 0.1 nm of its oxide, and −0.22 V for 0.7 nm (Zheng et al., IEEE Transactions on Electron Devices, 2022).", "limits": "There is no silicon channel, gate metal or fixed charge, and the layer was put at the interface by hand. The potentials have no explicit long-range electrostatics. PET-MAD's energies favour large dipoles more than r²SCAN's do, so it probably exaggerates differences between layers. The slab's free faces can set its gap. The melt's height is fixed by an assumed volume for each oxide, which the added thickness mostly repeats.", "note": "This is one small glass. Its step scatters from glass to glass by 0.6 to 1.2 V, depending on the layer, so only the mean of many is a prediction. A state's shares are as the DFT code divides it among the atoms, and another division would give other shares.", "zero_of_the_shifts": "The blank only adds HfO₂ to HfO₂, which should shift nothing, yet its vacuum step lies 0.26 ± 0.05 V from that of the stack with no layer, for an unknown cause. So the zero of these shifts is unsure by about that much, and those from the blank were mostly more negative than the measured ones.", "threshold_shift_of_all_cells_V": {"mean": -1.668, "standard_error": 0.107, "cells": 122, "mean_from_the_stack_with_no_layer": -1.406}, "r2SCAN": {"vacuum_step_hafnia_less_silica_eV": 2.371, "slab_gap_eV": 1.937, "highest_filled_state_shares": {"O": 0.96, "Si": 0.0, "Hf": 0.04, "Y": 0.0, "Rb": 0.0}, "lowest_empty_state_shares": {"O": 0.67, "Si": 0.3, "Hf": 0.0, "Y": 0.0, "Rb": 0.03}, "threshold_shift_V": -3.964, "largest_force_left_eV_per_angstrom": 0.1, "dopants": {"Rb": {"effective_coordination_number": 6.27, "oxygen_bond_angstrom": 2.94, "share_of_its_oxygens_on_Si": 0.66, "share_of_its_oxygens_on_Hf": 0.37}, "Y": {"effective_coordination_number": 4.38, "oxygen_bond_angstrom": 2.21, "share_of_its_oxygens_on_Si": 0.45, "share_of_its_oxygens_on_Hf": 0.55}}, "Si_O_Si_bridges": 45, "oxygens_on_one_Si": 6, "O_O_bonds": 0}, "structure_from_the_learned_potentials": {"cell_angstrom": [10.5, 10.5, 29.0], "elements": "O O O Si O O Si O O Si Si Si O O Si Si O Si O Si O Si Si Si O O Si O Si O O O Si Si O O Si O O Si O O Si O O O O O O O O O O Si O Si Si O O Si O O O O O O O O Si O O O O O O O Hf Hf Hf Hf Hf Hf O Hf O Hf O O O O Hf O Hf O O O Hf O O Hf O O O O O O Hf Hf O O O O Hf Hf O O O O O O O O O O Hf O O O O O Hf Hf Hf Hf O Hf O Hf O O O O O Hf O Y Rb O Rb Y O Rb Rb Rb Rb O O O", "tags": "10010000100000111011110111110010001010000100001011110011000110000111010121122221211111121222112222112211111121212121211121222121221122221212122111111111111111", "positions_angstrom": [[1.211, 0.103, 12.862], [1.394, 6.51, 7.281], [8.62, 4.161, 5.024], [0.495, 6.81, 10.989], [8.257, 10.079, 8.563], [5.277, 7.773, 5.495], [3.845, 8.242, 6.063], [9.301, 0.424, 6.462], [5.343, 8.191, 10.045], [4.896, 7.31, 8.774], [1.675, 0.043, 8.649], [8.517, 4.153, 8.152], [9.757, 8.275, 7.195], [2.667, 0.768, 7.612], [8.507, 10.007, 10.246], [6.305, 1.5, 10.887], [5.781, 2.507, 12.066], [6.628, 7.547, 6.349], [4.087, 6.1, 9.569], [3.564, 1.018, 10.648], [3.823, 2.203, 9.547], [6.526, 7.838, 11.114], [4.367, 3.67, 6.066], [5.049, 7.247, 13.504], [9.921, 9.994, 11.012], [9.725, 5.975, 11.547], [8.293, 5.279, 11.14], [0.846, 8.035, 11.934], [2.022, 5.938, 5.898], [6.277, 7.185, 7.916], [7.834, 8.622, 10.678], [3.202, 4.806, 5.932], [3.911, 0.792, 6.602], [8.727, 9.536, 7.113], [6.421, 2.428, 9.533], [3.847, 7.892, 7.667], [0.19, 9.467, 12.53], [3.892, 2.138, 5.644], [4.679, 3.568, 7.656], [0.535, 7.675, 8.001], [0.061, 2.708, 6.192], [8.053, 4.105, 12.169], [7.195, 4.681, 5.694], [7.486, 8.92, 6.281], [1.434, 8.998, 8.245], [0.747, 5.16, 5.182], [9.775, 9.091, 13.828], [3.81, 9.864, 5.821], [0.113, 7.103, 9.438], [7.706, 0.751, 11.0], [6.004, 8.252, 12.579], [3.218, 1.809, 12.02], [7.202, 4.192, 7.232], [10.064, 4.243, 5.843], [6.984, 6.275, 11.11], [3.488, 5.812, 11.09], [5.148, 2.332, 8.584], [7.341, 6.294, 5.633], [0.371, 0.977, 8.448], [4.197, 3.054, 12.406], [2.376, 0.089, 10.108], [2.702, 7.331, 5.309], [9.688, 4.899, 7.294], [8.979, 2.593, 8.268], [5.714, 4.137, 5.216], [1.85, 5.859, 10.966], [3.847, 4.259, 11.37], [8.444, 4.796, 9.589], [9.943, 1.676, 7.316], [3.971, 6.681, 12.35], [5.21, 1.019, 7.597], [5.078, 0.406, 10.784], [9.987, 0.812, 23.976], [2.831, 9.776, 20.331], [9.915, 4.45, 20.261], [1.238, 3.205, 21.96], [2.99, 4.622, 22.442], [1.238, 1.96, 23.548], [8.243, 7.204, 23.552], [9.689, 5.697, 18.281], [6.49, 4.624, 22.441], [8.337, 3.119, 19.846], [2.85, 2.07, 20.188], [8.381, 8.301, 19.727], [3.886, 10.105, 17.402], [2.841, 0.544, 18.829], [8.616, 3.831, 17.923], [8.249, 8.454, 21.969], [6.655, 0.634, 16.564], [1.239, 5.733, 22.161], [9.99, 9.869, 22.454], [1.241, 8.454, 21.968], [1.147, 3.154, 19.815], [3.476, 6.117, 16.54], [9.994, 8.501, 23.931], [2.989, 8.503, 23.924], [8.239, 1.958, 23.546], [2.987, 3.255, 23.917], [4.394, 8.136, 14.65], [8.066, 2.001, 16.759], [9.988, 3.254, 23.922], [4.738, 0.484, 22.158], [10.38, 7.113, 19.567], [8.834, 9.279, 18.03], [1.932, 8.602, 15.832], [2.941, 4.57, 20.288], [3.69, 8.108, 16.636], [2.919, 5.423, 18.317], [4.741, 5.737, 22.153], [1.119, 4.595, 18.219], [6.487, 3.254, 23.912], [2.778, 7.4, 18.732], [2.987, 9.871, 22.451], [5.947, 10.143, 18.152], [2.994, 6.06, 23.97], [4.916, 1.239, 19.031], [8.241, 0.481, 22.162], [9.971, 6.754, 16.644], [1.218, 1.701, 18.318], [4.389, 4.075, 18.18], [2.989, 0.814, 23.973], [1.107, 9.671, 18.272], [1.237, 0.482, 22.163], [4.736, 3.211, 21.958], [6.488, 9.872, 22.45], [10.013, 9.628, 20.341], [6.491, 6.061, 23.969], [7.965, 1.416, 18.778], [8.245, 3.205, 21.96], [8.242, 5.734, 22.158], [9.979, 0.474, 18.695], [4.632, 3.071, 19.842], [4.737, 1.96, 23.542], [4.742, 7.207, 23.548], [9.99, 6.059, 23.974], [9.99, 4.62, 22.446], [9.656, 0.864, 16.593], [1.241, 7.206, 23.553], [6.494, 3.901, 20.252], [6.492, 8.503, 23.922], [10.028, 1.915, 20.159], [4.74, 8.459, 21.966], [6.486, 0.814, 23.971], [1.369, 8.384, 19.821], [7.978, 6.536, 18.94], [10.408, 8.88, 16.201], [6.34, 5.595, 17.019], [5.652, 8.343, 17.327], [1.519, 6.1, 14.56], [6.56, 4.061, 13.761], [6.006, 6.097, 14.077], [7.268, 8.873, 15.048], [3.127, 0.483, 14.679], [1.714, 3.923, 8.876], [9.771, 1.973, 13.315], [7.734, 3.122, 15.169], [6.731, 9.467, 19.968], [4.348, 3.474, 13.901]]}, "structure_after_r2SCAN": {"cell_angstrom": [10.5, 10.5, 29.0], "elements": "O O O Si O O Si O O Si Si Si O O Si Si O Si O Si O Si Si Si O O Si O Si O O O Si Si O O Si O O Si O O Si O O O O O O O O O O Si O Si Si O O Si O O O O O O O O Si O O O O O O O Hf Hf Hf Hf Hf Hf O Hf O Hf O O O O Hf O Hf O O O Hf O O Hf O O O O O O Hf Hf O O O O Hf Hf O O O O O O O O O O Hf O O O O O Hf Hf Hf Hf O Hf O Hf O O O O O Hf O Y Rb O Rb Y O Rb Rb Rb Rb O O O", "tags": "10010000100000111011110111110010001010000100001011110011000110000111010121122221211111121222112222112211111121212121211121222121221122221212122111111111111111", "positions_angstrom": [[1.257, 0.193, 12.713], [1.394, 6.51, 7.281], [8.62, 4.161, 5.024], [0.481, 6.857, 10.986], [8.257, 10.079, 8.563], [5.277, 7.773, 5.495], [3.845, 8.242, 6.063], [9.301, 0.424, 6.462], [5.364, 8.222, 10.007], [4.896, 7.31, 8.774], [1.675, 0.043, 8.649], [8.517, 4.153, 8.152], [9.757, 8.275, 7.195], [2.667, 0.768, 7.612], [8.515, 10.031, 10.236], [6.308, 1.516, 10.891], [5.772, 2.546, 12.032], [6.628, 7.547, 6.349], [4.077, 6.117, 9.548], [3.566, 1.028, 10.655], [3.82, 2.198, 9.528], [6.537, 7.883, 11.1], [4.367, 3.67, 6.066], [5.007, 7.373, 13.461], [9.972, 10.041, 10.883], [9.712, 6.016, 11.528], [8.286, 5.314, 11.121], [0.83, 8.103, 11.89], [2.022, 5.938, 5.898], [6.277, 7.185, 7.916], [7.864, 8.638, 10.666], [3.202, 4.806, 5.932], [3.911, 0.792, 6.602], [8.727, 9.536, 7.113], [6.429, 2.424, 9.515], [3.847, 7.892, 7.667], [0.203, 9.574, 12.441], [3.892, 2.138, 5.644], [4.679, 3.568, 7.656], [0.535, 7.675, 8.001], [0.061, 2.708, 6.192], [8.044, 4.12, 12.111], [7.195, 4.681, 5.694], [7.486, 8.92, 6.281], [1.434, 8.998, 8.245], [0.747, 5.16, 5.182], [9.712, 9.278, 13.679], [3.81, 9.864, 5.821], [0.1, 7.1, 9.421], [7.703, 0.758, 10.991], [5.989, 8.35, 12.526], [3.216, 1.864, 11.989], [7.202, 4.192, 7.232], [10.064, 4.243, 5.843], [6.98, 6.313, 11.085], [3.476, 5.853, 11.077], [5.148, 2.332, 8.584], [7.341, 6.294, 5.633], [0.371, 0.977, 8.448], [4.196, 3.105, 12.373], [2.402, 0.085, 10.086], [2.702, 7.331, 5.309], [9.688, 4.899, 7.294], [8.979, 2.593, 8.268], [5.714, 4.137, 5.216], [1.836, 5.906, 10.956], [3.828, 4.294, 11.319], [8.441, 4.835, 9.562], [9.943, 1.676, 7.316], [3.962, 6.766, 12.284], [5.21, 1.019, 7.597], [5.08, 0.42, 10.777], [9.869, 0.951, 23.769], [2.716, 9.897, 20.114], [9.792, 4.581, 20.038], [1.12, 3.344, 21.753], [2.872, 4.761, 22.235], [1.12, 2.099, 23.341], [8.126, 7.343, 23.344], [9.571, 5.819, 18.102], [6.372, 4.762, 22.234], [8.212, 3.244, 19.667], [2.73, 2.203, 19.997], [8.265, 8.431, 19.545], [3.778, 10.249, 17.221], [2.731, 0.689, 18.65], [8.483, 3.959, 17.736], [8.131, 8.593, 21.762], [6.515, 0.782, 16.355], [1.121, 5.872, 21.954], [9.872, 10.008, 22.247], [1.123, 8.593, 21.761], [1.03, 3.284, 19.616], [3.385, 6.236, 16.353], [9.876, 8.64, 23.724], [2.871, 8.642, 23.717], [8.121, 2.096, 23.339], [2.869, 3.394, 23.71], [4.327, 8.292, 14.542], [7.944, 2.119, 16.616], [9.87, 3.392, 23.715], [4.62, 0.623, 21.95], [10.276, 7.239, 19.352], [8.72, 9.408, 17.832], [1.85, 8.696, 15.648], [2.824, 4.709, 20.068], [3.571, 8.222, 16.558], [2.795, 5.531, 18.125], [4.623, 5.876, 21.946], [0.997, 4.72, 17.999], [6.369, 3.393, 23.705], [2.661, 7.532, 18.518], [2.869, 10.01, 22.243], [5.836, 10.3, 17.986], [2.876, 6.199, 23.763], [4.803, 1.382, 18.847], [8.123, 0.62, 21.955], [9.863, 6.864, 16.435], [1.101, 1.835, 18.116], [4.229, 4.154, 17.948], [2.871, 0.953, 23.766], [0.988, 9.798, 18.061], [1.119, 0.621, 21.956], [4.618, 3.35, 21.751], [6.371, 10.011, 22.243], [9.914, 9.758, 20.125], [6.373, 6.2, 23.762], [7.841, 1.523, 18.6], [8.127, 3.344, 21.753], [8.124, 5.873, 21.951], [9.876, 0.607, 18.514], [4.509, 3.21, 19.649], [4.62, 2.099, 23.335], [4.624, 7.346, 23.341], [9.872, 6.198, 23.767], [9.873, 4.759, 22.239], [9.536, 1.018, 16.389], [1.123, 7.344, 23.345], [6.37, 4.038, 20.013], [6.374, 8.642, 23.715], [9.914, 2.044, 19.958], [4.622, 8.598, 21.759], [6.369, 0.953, 23.763], [1.243, 8.521, 19.64], [7.868, 6.678, 18.738], [10.346, 8.983, 16.088], [6.196, 5.715, 16.942], [5.541, 8.481, 17.185], [1.386, 6.14, 14.52], [6.533, 4.191, 13.702], [5.961, 6.22, 14.019], [7.248, 8.932, 15.051], [3.185, 0.551, 14.606], [1.642, 3.872, 9.048], [9.87, 2.035, 13.565], [7.753, 3.264, 15.015], [6.63, 9.603, 19.763], [4.328, 3.558, 13.853]]}, "run_times": ["melt and quench of 2 cells with the learned potential PET-MAD, 64 runs (158 atoms): 3,027 to 5,849 s each on 4 vCPUs (AMD EPYC).", "r²SCAN relaxation, 123 runs (158 atoms): 144 to 1,060 s each on 16 vCPUs (AMD EPYC, Intel Xeon).", "HSE06 single point, 4 runs (158 atoms): 428 to 952 s each on 16 vCPUs (AMD EPYC, Intel Xeon)."]}